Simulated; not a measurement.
{"title": "Co-reactant's ligand exchange, on α-cristobalite SiO₂(101) with 4.9 single silanols per nm²: first Si₂Cl₆ binds at O–H and loses Cl as HCl; and in this step MeNH₂ replaces the grafted group's Cl with NHMe, releasing HCl", "sort": "co-reactant's ligand exchange", "process": "Steps of this sort occur in a co-reactant's half-cycle of atomic layer deposition. These molecules and this surface are one of many combinations that were calculated for comparison, and need not be a working process.", "equation": "O–Si(SiCl₃)Cl₂* + MeNH₂ → O–Si(SiCl₃)Cl(NHMe)* + HCl", "notation": "A star marks what is bound to the surface. The atoms before a grafted atom count the surface's hydrogens that its ligands have taken, and it may be bonded to more. SiCl₃ is trichlorosilyl.", "surface": "α-cristobalite SiO₂(101) with 4.9 single silanols per nm², carrying the product of O–H* + Si₂Cl₆ → O–Si(SiCl₃)Cl₂* + HCl. Its Si atom is bonded to one O of the face's own", "molecules": ["Si₂Cl₆, hexachlorodisilane (HCDS)", "MeNH₂, methylamine", "HCl, hydrogen chloride"], "series": [{"series": "on α-cristobalite SiO₂(101) with 4.9 single silanols per nm²: first a precursor of Si binds at O–H and loses Cl as HCl; and in this step MeNH₂ replaces the grafted group's Cl with NHMe, releasing HCl", "what_changes": "the rest of the precursor", "here": "Si₂Cl₆"}, {"series": "on α-cristobalite SiO₂(101) with 4.9 single silanols per nm²: first Si₂Cl₆ binds at O–H and loses Cl as HCl; and in this step HY replaces the grafted group's Cl with Y, releasing HCl", "what_changes": "the molecule HY", "here": "MeNH₂"}], "method": {"slab": "The slab was cut from the bulk crystal, with two sheets of tetrahedra. Its lowest layers are held at the bulk's places, and their cut bonds are capped with H. Its top was annealed with the learned potential PET-MAD-S 1.6, and r²SCAN+rVV10 then chose among several forms. The cell has r²SCAN+rVV10's own lattice constants. For this record DFT relaxed all but the 40 held atoms of the slab's 118 (Si₃₄H₁₅O₆₄Cl₅), in a periodic cell of 12.86 by 12.86 Å at 99° (1.63 nm²) that is 25 Å high. Any DFT that went into making the slab beforehand, as for its lattice constants, was done in our DFT code, another plane-wave PAW code.", "dft": "Plane-wave PAW DFT in VASP 6.6.1, with a cutoff of 500 eV, the Γ point alone, Gaussian smearing of 0.01 eV and a dipole correction. Each gas is one molecule in a box, at the same cutoff. The PAW datasets are VASP's C_GW_new, Cl_h, H_GW, N_GW_new, O_GW_new and Si, whose projectors are applied in real space on slabs. Structures were converged on r²SCAN+rVV10's own forces, to 0.03 eV/Å unless a doubt says otherwise, by our optimiser, in which a learned potential only chooses the next point. Each energy is then a single point from a fresh start, with its total moment held at a whole number. Where a closed shell on a slab had orbitals that polarise easily, or a narrow gap, a start with opposed moments was tried too, and a triplet if that won, if the gap was narrow or, in r²SCAN+rVV10, if one atom had filled and empty levels close together. A molecule with a small gap was tried at other total moments. Other methods began from r²SCAN+rVV10's moments, and on a slab kept an open shell's total. The lowest state is given, and that search can miss a lower one. The values in HSE06-D3(BJ), rev-vdW-DF2 and RPBE are such single points on r²SCAN+rVV10's structures, and not those methods' own minima or saddles. RPBE has no dispersion term, so can put a state that dispersion binds, as it does a large adsorbed molecule, far too high. Short launches in RPBE start each run, seed its spins, and print the charges of r²SCAN+rVV10's orbitals, which they then hold still. Their energies and forces, of which VASP can warn, aren't used.", "search": "Paths were searched with the potential PET-MAD (PET-MAD-S 1.6, learned from r²SCAN without spin), with D3(BJ) added. From 5 choices of reacting atoms it relaxed 194 poses with the bonds half made, tried to climb from 33 of them to saddles, and drove the bonds from 20 other starts, and found 18 paths, repeats included. The choices were of these sorts: at the grafted Si, with the molecule's hydrogen going straight to the Cl; at the grafted Si, with the molecule's proton passed on by an OH bonded to one Si. A second learned potential made 146 further searches for saddles and relaxed 200 poses of the adsorbed gas. 4 of the lowest paths were then tried in DFT. The record gives one that runs downhill from the gas if there is one, and otherwise the lowest, preferring those without side reactions. Each saddle has a negative curvature in DFT, and was followed down on both sides. A lower path, or another reaction altogether, may exist. Any barrier between the gas and the path's start wasn't searched for in DFT.", "clusters": "A value “on a cluster” is the slab's in HSE06-D3(BJ), plus the named method's less HSE06-D3(BJ)'s on CH13Cl2NO2Si3, which is cut from each structure around the reacting atoms, with H on its 7 cut bonds. A gas is its own cluster. Those runs are PySCF's, all-electron and scalar-relativistic (X2C), with density fitting and no counterpoise correction. The functionals are in x2c-TZVPPall with added diffuse functions, and the VV10 and rVV10 terms are evaluated on densities that were converged without them. CCSD(T) is on restricted Hartree–Fock orbitals in x2c-TZVPPall, with a frozen core, and without the empty natural orbitals that MP2 and HSE06 hardly fill. MP2 adds those orbitals and the step to x2c-QZVPPall with diffuse functions, without extrapolating. Whatever the cluster leaves out, such as most of a molecule's binding by dispersion, stays the hybrid's. As a test of the cut, the change from r²SCAN+rVV10 to HSE06-D3(BJ) in the barrier differs by 0.05 eV between cluster and slab, or 7% of that value. In six other cases, ωB97M-V's values on a cluster lay a mean 0.07 eV (6%) from its values on the whole slab in our DFT code, mostly binding more, and 0.19 eV (25%) for one adsorption.", "zero_point_terms": "They are harmonic, from the vibrations of 18 atoms at and around the reacting bonds, with all the others held. Each is for r²SCAN+rVV10's own states, and needn't suit a method whose value is between others. DFT's are from central differences of 0.03 Å, which soften the turning of an X–H, so that a free H₂'s or HF's reads up to about 200i cm⁻¹. "}, "known_errors": ["This sort of step missed our check against measurements. Against 4 measured apparent activation energies, of silanes with silica's OH and of water with Al–CH₃, with zero-point terms added, r²SCAN+rVV10 was off by 0.27 eV on average (31% of their mean size), and too low in 2. On the same structures the error was 0.26 eV (30%) in HSE06-D3(BJ), 0.28 eV (33%) in rev-vdW-DF2, 0.48 eV (56%) in RPBE. Of 5 differences over 0.3 eV between those cases, r²SCAN+rVV10 had the right sign in 3, and was off by 0.45 eV (55%) on average. One reference was measured in supercritical CO₂, and one is our slope through two measured rates. No barrier of a metal precursor, or on a nitride, was checked. As a rough test of energies, one molecule's ligand exchanges in r²SCAN+rVV10 released this share of a whole cycle's measured heat, which includes the film's condensation: 72% for Al₂O₃. These checks, and any counts of repeated searches, are from calculations in our DFT code, another code. On our DFT code's structures for 81 cases, VASP's barriers and energies differed from that code's by a mean 0.016 eV in r²SCAN+rVV10 (1.4% of their mean size), by 0.009 eV or less in HSE06-D3(BJ) and RPBE (under 1%), and by 0.031 eV in rev-vdW-DF2 (3%). In the 38 quickest of 64 cases that were repeated whole, r²SCAN+rVV10's values differed by a median 0.013 eV (1%). But three of those searches ended with another path or site, and had values up to fourfold, or 1.5 eV, apart.", "In 97 random steps of this kind, searched with one potential, a second search with twice the tries found a path more than 0.1 eV lower, or one with no barrier, in 16, where barriers averaged 0.9 eV. Three slower ones hadn't ended, and neither search can find a mechanism that wasn't among its routes.", "In our DFT code, a finer k-mesh moved barriers and reaction energies by under 0.01 eV on average (under 1%), and by 0.17 eV at most.", "Energies are electronic ones, extrapolated to no smearing, with no zero-point, thermal or entropy terms and no spin–orbit coupling. They hold for this slab and coverage, and the slab's size wasn't varied for this case."], "doubts": ["Some of these results are doubtful; see the notes after them."], "reacting_bonds": {"site_and_mechanism": "at the grafted Si, with the molecule's proton passed on by an OH bonded to one Si", "bonds_to_form": ["Si112–N120", "H124–O98", "H102–Cl118"], "bonds_to_break": ["N120–H124", "O98–H102", "Si112–Cl118"]}, "outcome": "Two saddles were found on the path. The path's largest rise is from the adsorbed complex to the products apart.", "values": [{"quantity": "barrier", "definition": "The energy of saddle 2 less that of the adsorbed complex. It's the path's largest rise from a minimum to a later saddle. The path itself starts 0.27 eV above the latter, and no barrier between those two was calculated.", "eV": {"r²SCAN+rVV10": 0.67, "CCSD(T) on a cluster": 0.7, "HSE06-D3(BJ)": 0.68, "rev-vdW-DF2": 0.65, "RPBE": 0.46, "ωB97M-V on a cluster": 0.77}, "agreement": "The slab's 3 methods with dispersion span 0.03 eV, or 4% of r²SCAN+rVV10's value.", "zero_point_term_to_add_eV": {"r²SCAN+rVV10": -0.18}}, {"quantity": "saddle's energy from the gas", "definition": "The energy of saddle 2 less that of the reactants apart. It's negative where the saddle lies below the gas's level.", "eV": {"r²SCAN+rVV10": -0.43, "CCSD(T) on a cluster": -0.34, "HSE06-D3(BJ)": -0.4, "rev-vdW-DF2": -0.41, "RPBE": 0.14, "ωB97M-V on a cluster": -0.32}, "agreement": "The slab's 3 methods with dispersion agree on the sign, and span 0.03 eV, or 7% of r²SCAN+rVV10's value. RPBE, without dispersion, has the opposite sign to r²SCAN+rVV10.", "zero_point_term_to_add_eV": {"r²SCAN+rVV10": -0.05}}, {"quantity": "reverse barrier, out of an earlier well", "definition": "The energy of saddle 1 less that of intermediate 2. It's the largest such rise on the way back from the path's end. Intermediate 2 comes before the step's own change is complete, and from the path's end back to it the largest rise is only 0.04 eV in r²SCAN+rVV10.", "eV": {"r²SCAN+rVV10": 0.27, "CCSD(T) on a cluster": 0.28, "HSE06-D3(BJ)": 0.29, "rev-vdW-DF2": 0.28, "RPBE": 0.22, "ωB97M-V on a cluster": 0.28}, "agreement": "The slab's 3 methods with dispersion span 0.02 eV, or 7% of r²SCAN+rVV10's value.", "zero_point_term_to_add_eV": {"r²SCAN+rVV10": -0.03}}, {"quantity": "largest rise", "definition": "Each method's own largest rise from one state to a later one, between the reactants and the products, among the states that it calculated. In r²SCAN+rVV10 it's from the adsorbed complex to the products apart.", "eV": {"r²SCAN+rVV10": 1.13, "CCSD(T) on a cluster": 1.07, "HSE06-D3(BJ)": 1.14, "rev-vdW-DF2": 1.07, "RPBE": 0.53, "ωB97M-V on a cluster": 1.14}, "agreement": "The slab's 3 methods with dispersion span 0.07 eV, or 6% of r²SCAN+rVV10's value.", "zero_point_term_to_add_eV": {"r²SCAN+rVV10": -0.21}}, {"quantity": "adsorption energy", "definition": "The energy of the adsorbed complex less that of the reactants apart. It's negative where the gas binds. In that state Si112–N120 formed already, though none of the step's bonds has parted. Only places near the reacting sites were searched.", "eV": {"r²SCAN+rVV10": -1.1, "CCSD(T) on a cluster": -1.04, "HSE06-D3(BJ)": -1.09, "rev-vdW-DF2": -1.05, "RPBE": -0.32, "ωB97M-V on a cluster": -1.08}, "agreement": "The slab's 3 methods with dispersion agree on the sign, and span 0.05 eV, or 5% of r²SCAN+rVV10's value. RPBE, without dispersion, has the same sign as r²SCAN+rVV10.", "zero_point_term_to_add_eV": {"r²SCAN+rVV10": 0.13}}, {"quantity": "reaction energy", "definition": "The energy of the products apart less that of the reactants apart. It's negative where the step releases energy. The surface after was relaxed from this path's end, and may not be in its lowest form.", "eV": {"r²SCAN+rVV10": 0.03, "CCSD(T) on a cluster": 0.03, "HSE06-D3(BJ)": 0.06, "rev-vdW-DF2": 0.02, "RPBE": 0.21, "ωB97M-V on a cluster": 0.05}, "agreement": "The slab's 3 methods with dispersion agree on the sign, and span 0.04 eV.", "zero_point_term_to_add_eV": {"r²SCAN+rVV10": -0.08}}, {"quantity": "reaction energy before anything leaves", "definition": "The energy of the path's end less that of the reactants apart.", "eV": {"r²SCAN+rVV10": -0.47, "CCSD(T) on a cluster": -0.39, "HSE06-D3(BJ)": -0.45, "rev-vdW-DF2": -0.45, "RPBE": 0.11, "ωB97M-V on a cluster": -0.37}, "agreement": "The slab's 3 methods with dispersion agree on the sign, and span 0.02 eV, or 4% of r²SCAN+rVV10's value. RPBE, without dispersion, has the opposite sign to r²SCAN+rVV10.", "zero_point_term_to_add_eV": {"r²SCAN+rVV10": -0.04}}, {"quantity": "desorption energy of what leaves", "definition": "The energy of the products apart less that of the path's end. It includes the surface's relaxation afterwards, and no barrier to it was searched for.", "eV": {"r²SCAN+rVV10": 0.5, "CCSD(T) on a cluster": 0.42, "HSE06-D3(BJ)": 0.51, "rev-vdW-DF2": 0.47, "RPBE": 0.1, "ωB97M-V on a cluster": 0.42}, "agreement": "The slab's 3 methods with dispersion agree on the sign, and span 0.04 eV, or 8% of r²SCAN+rVV10's value. RPBE, without dispersion, has the same sign as r²SCAN+rVV10.", "zero_point_term_to_add_eV": {"r²SCAN+rVV10": -0.05}}], "rate_constants": {"about": "log₁₀ of rates in s⁻¹ over one saddle at one site, by harmonic transition-state theory. Each takes its method's energies, and r²SCAN+rVV10's quantum vibrations of the atoms that the zero-point terms cover, with those under 50 cm⁻¹ raised to that. The spread is that of the methods with dispersion. It isn't the whole error, since tunnelling, other paths, anharmonic motion and the other atoms' entropy are left out. None is given where a barrier is too low for the theory, or from a molecule that the method binds by under 3kT. They haven't been checked against measurements, and aren't rates of growth or etching.", "tables": [{"of": "From the gas over saddle 2. It's for a free site and an ideal gas at 1 Torr, and holds while adsorbed molecules mostly desorb again. None is given where they would mostly fill the site. The products lie above this saddle, so the whole step can be far slower.", "rates": [{"celsius": 200, "log10_per_second": {"r²SCAN+rVV10": null, "CCSD(T) on a cluster": null, "HSE06-D3(BJ)": null, "rev-vdW-DF2": null, "RPBE": -0.1, "ωB97M-V on a cluster": 4.9}}, {"celsius": 300, "log10_per_second": {"r²SCAN+rVV10": null, "CCSD(T) on a cluster": 4.4, "HSE06-D3(BJ)": null, "rev-vdW-DF2": null, "RPBE": 0.1, "ωB97M-V on a cluster": 4.2}}, {"celsius": 400, "log10_per_second": {"r²SCAN+rVV10": 4.6, "CCSD(T) on a cluster": 3.9, "HSE06-D3(BJ)": 4.4, "rev-vdW-DF2": 4.4, "RPBE": 0.3, "ωB97M-V on a cluster": 3.8}, "spread_in_decades": 0.8}]}, {"of": "From the adsorbed complex over saddle 2. The molecule can desorb instead, so this doesn't rank gases by how readily they react. The products lie above this saddle, so the whole step can be far slower.", "rates": [{"celsius": 100, "log10_per_second": {"r²SCAN+rVV10": 6.5, "CCSD(T) on a cluster": 6.1, "HSE06-D3(BJ)": 6.3, "rev-vdW-DF2": 6.9, "RPBE": 9.3, "ωB97M-V on a cluster": 5.2}, "spread_in_decades": 1.7}, {"celsius": 200, "log10_per_second": {"r²SCAN+rVV10": 7.9, "CCSD(T) on a cluster": 7.6, "HSE06-D3(BJ)": 7.8, "rev-vdW-DF2": 8.2, "RPBE": 10.2, "ωB97M-V on a cluster": 6.9}, "spread_in_decades": 1.3}, {"celsius": 300, "log10_per_second": {"r²SCAN+rVV10": 8.9, "CCSD(T) on a cluster": 8.6, "HSE06-D3(BJ)": 8.8, "rev-vdW-DF2": 9.1, "RPBE": 10.7, "ωB97M-V on a cluster": 8.1}, "spread_in_decades": 1.0}, {"celsius": 400, "log10_per_second": {"r²SCAN+rVV10": 9.6, "CCSD(T) on a cluster": 9.3, "HSE06-D3(BJ)": 9.5, "rev-vdW-DF2": 9.8, "RPBE": 11.1, "ωB97M-V on a cluster": 8.9}, "spread_in_decades": 0.9}]}, {"of": "Backwards from intermediate 2 over saddle 1.", "rates": [{"celsius": 100, "log10_per_second": {"r²SCAN+rVV10": 9.2, "CCSD(T) on a cluster": 9.1, "HSE06-D3(BJ)": 9.0, "rev-vdW-DF2": 9.1, "RPBE": 10.0, "ωB97M-V on a cluster": 9.2}, "spread_in_decades": 0.2}, {"celsius": 200, "log10_per_second": {"r²SCAN+rVV10": 10.0, "CCSD(T) on a cluster": 9.9, "HSE06-D3(BJ)": 9.8, "rev-vdW-DF2": 9.9, "RPBE": 10.6, "ωB97M-V on a cluster": 9.9}, "spread_in_decades": 0.2}, {"celsius": 300, "log10_per_second": {"r²SCAN+rVV10": 10.5, "CCSD(T) on a cluster": 10.4, "HSE06-D3(BJ)": 10.3, "rev-vdW-DF2": 10.4, "RPBE": 11.0, "ωB97M-V on a cluster": 10.4}, "spread_in_decades": 0.2}, {"celsius": 400, "log10_per_second": {"r²SCAN+rVV10": 10.8, "CCSD(T) on a cluster": 10.7, "HSE06-D3(BJ)": 10.7, "rev-vdW-DF2": 10.8, "RPBE": 11.3, "ωB97M-V on a cluster": 10.8}, "spread_in_decades": 0.1}]}]}, "notes": ["Where two minima follow each other on the path, the saddle between them wasn't located. They can differ in conformation or in bonding.", "A separate search over sites and conformers found no product of this equation alone that lies more than 0.05 eV below this path's.", "HSE06-D3(BJ)'s exact exchange is on VASP's coarser grid (PRECFOCK = Fast). "], "states": {"about": "All of these are r²SCAN+rVV10's, unless a key names another method. An atom's number is its place in the cell, and a bonded neighbour is any atom within about 1.3 times the sum of the covalent radii, which at a saddle can be a mere contact. Energies count from the surface before the step, with any arriving gas far away. An imaginary wavenumber is from DFT's curvature along a direction that the optimiser's model gave, so its size is roughly a lower limit. Stiff vibrations are the harmonic ones above 1300 cm⁻¹, of the atoms around the reacting bonds alone. A slab's gap and edges are those of the whole thin slab at its k-points, surface states and underside included, so they aren't the material's own. Where a molecule has no bound empty level, its LUMO is a state of its box. The dipole is the whole cell's, and is positive where its positive end is on top. Bader's charges are from VASP's smooth valence density, in basins that critic2 found, and in tests lay up to 0.23 e from those of our DFT code (about 6% of Si's, and 10% of H's). Bader's charges are left out where their basins were doubtful, and on a slab with covalent bonds between like atoms, where their signs can mislead. Hirshfeld's are on another scale, and are usually several times smaller. ", "in_order": [{"state": "the surface before the step", "is": "a minimum", "lengths_Å": {"H102–Cl118": 2.85, "O98–H102": 0.96, "Si112–Cl118": 2.05}, "stiff_vibrations_per_cm": [3577, 3780, 3811], "bonded_neighbours_Å": {"O98": "H102 0.96, Si74 1.63", "H102": "O98 0.96", "Si112": "O105 1.61, Cl117 2.03, Cl118 2.05, Si114 2.34", "Cl118": "Si112 2.05"}, "hirshfeld_charges_e": {"O98": -0.29, "H102": 0.16, "Si112": 0.33, "Cl118": -0.08}, "gap_eV": {"r²SCAN+rVV10": 6.02, "HSE06-D3(BJ)": 6.8}, "band_edges_from_the_vacuum_eV": {"r²SCAN+rVV10": {"highest_filled": -7.78, "lowest_empty": -1.76}, "HSE06-D3(BJ)": {"highest_filled": -8.32, "lowest_empty": -1.52}}, "dipole_e_Å": -0.11}, {"state": "the arriving gas", "is": "a molecule of CH₅N", "lengths_Å": {"N120–H124": 1.01}, "bonded_neighbours_Å": {"N120": "H125 1.01, H124 1.01, C119 1.46", "H124": "N120 1.01"}, "bader_charges_e": {"N120": -1.16, "H124": 0.39}, "hirshfeld_charges_e": {"N120": -0.24, "H124": 0.1}, "homo_lumo_gap_eV": {"r²SCAN+rVV10": 5.5, "HSE06-D3(BJ)": 6.0}}, {"state": "the adsorbed complex", "is": "a minimum off the path, the lowest that was found with the gas whole, which may lie at another site", "energy_eV": -1.1, "lengths_Å": {"N120–H124": 1.03, "N120–Si112": 1.95, "H124–Si112": 2.42}, "bonded_neighbours_Å": {"Si112": "O105 1.64, N120 1.95, Cl117 2.10, Cl118 2.15, Si114 2.38", "N120": "H125 1.03, H124 1.03, C119 1.48, Si112 1.95", "H124": "N120 1.03"}, "bader_charges_e": {"Si112": 2.69, "N120": -1.41, "H124": 0.49, "sum over the atoms from the gas": 0.07}, "hirshfeld_charges_e": {"Si112": 0.33, "N120": -0.12, "H124": 0.1}, "gap_eV": {"r²SCAN+rVV10": 4.91, "HSE06-D3(BJ)": 5.61}, "dipole_e_Å": -0.27}, {"state": "the path's start", "is": "a minimum", "energy_eV": -0.83, "lengths_Å": {"Si112–N120": 1.87, "H124–O98": 1.89, "H102–Cl118": 2.18, "N120–H124": 1.04, "O98–H102": 0.97, "Si112–Cl118": 2.5}}, {"state": "saddle 1", "is": "a saddle", "energy_eV": -0.57, "lengths_Å": {"Si112–N120": 1.82, "H124–O98": 1.58, "H102–Cl118": 1.83, "N120–H124": 1.07, "O98–H102": 1.02, "Si112–Cl118": 4.29}, "angles_deg": {"H124–N120–Si112": 109, "Cl118–Si112–N120": 63, "N120–H124–O98": 177, "H102–O98–H124": 102, "O98–H102–Cl118": 161, "Si112–Cl118–H102": 65}, "bonded_neighbours_Å": {"O98": "H102 1.02, Si74 1.61", "H102": "O98 1.02", "Si112": "O105 1.59, N120 1.82, Cl117 2.04, Si114 2.35", "Cl118": "none", "N120": "H125 1.04, H124 1.07, C119 1.49, Si112 1.82", "H124": "N120 1.07"}, "hirshfeld_charges_e": {"O98": -0.27, "H102": 0.08, "Si112": 0.41, "Cl118": -0.34, "N120": -0.1, "H124": 0.1}, "gap_eV": {"r²SCAN+rVV10": 4.48, "HSE06-D3(BJ)": 5.34}, "dipole_e_Å": 0.04}, {"state": "intermediate 1", "is": "a minimum", "energy_eV": -0.82, "lengths_Å": {"Si112–N120": 1.82, "H124–O98": 1.63, "H102–Cl118": 1.89, "N120–H124": 1.06, "O98–H102": 1.02, "Si112–Cl118": 5.44}}, {"state": "intermediate 2", "is": "a minimum", "energy_eV": -0.85, "lengths_Å": {"Si112–N120": 1.83, "H124–O98": 1.63, "H102–Cl118": 1.9, "N120–H124": 1.06, "O98–H102": 1.02, "Si112–Cl118": 5.46}, "bonded_neighbours_Å": {"O98": "H102 1.02, Si74 1.63", "H102": "O98 1.02", "Si112": "O105 1.59, N120 1.83, Cl117 2.03, Si114 2.35", "Cl118": "none", "N120": "H125 1.04, H124 1.06, C119 1.49, Si112 1.83", "H124": "N120 1.06"}, "bader_charges_e": {"O98": -1.5, "H102": 0.65, "Si112": 2.15, "Cl118": -0.74, "N120": -1.51, "H124": 0.56}, "hirshfeld_charges_e": {"O98": -0.27, "H102": 0.09, "Si112": 0.41, "Cl118": -0.31, "N120": -0.1, "H124": 0.11}, "gap_eV": {"r²SCAN+rVV10": 4.22, "HSE06-D3(BJ)": 5.09}, "dipole_e_Å": 0.22}, {"state": "saddle 2", "is": "a saddle", "energy_eV": -0.43, "lengths_Å": {"Si112–N120": 1.73, "H124–O98": 1.03, "H102–Cl118": 1.33, "N120–H124": 1.66, "O98–H102": 1.65, "Si112–Cl118": 5.65}, "angles_deg": {"H124–N120–Si112": 109, "Cl118–Si112–N120": 47, "N120–H124–O98": 175, "H102–O98–H124": 109, "O98–H102–Cl118": 177, "Si112–Cl118–H102": 37}, "bonded_neighbours_Å": {"O98": "H124 1.03, Si74 1.64", "H102": "Cl118 1.33", "Si112": "O105 1.61, N120 1.73, Cl117 2.05, Si114 2.35", "Cl118": "H102 1.33", "N120": "H125 1.02, C119 1.48, Si112 1.73", "H124": "O98 1.03"}, "bader_charges_e": {"O98": -1.48, "H102": 0.42, "Si112": 2.46, "Cl118": -0.45, "N120": -1.57, "H124": 0.65}, "hirshfeld_charges_e": {"O98": -0.27, "H102": 0.07, "Si112": 0.38, "Cl118": -0.1, "N120": -0.2, "H124": 0.1}, "gap_eV": {"r²SCAN+rVV10": 5.73, "HSE06-D3(BJ)": 6.7}, "dipole_e_Å": -0.02}, {"state": "the path's end", "is": "a minimum", "energy_eV": -0.47, "lengths_Å": {"Si112–N120": 1.72, "H124–O98": 1.01, "H102–Cl118": 1.33, "N120–H124": 1.7, "O98–H102": 1.67, "Si112–Cl118": 5.68}, "bonded_neighbours_Å": {"O98": "H124 1.01, Si74 1.63", "H102": "Cl118 1.33", "Si112": "O105 1.60, N120 1.72, Cl117 2.05, Si114 2.35", "Cl118": "H102 1.33", "N120": "H125 1.02, C119 1.48, Si112 1.72", "H124": "O98 1.01"}, "hirshfeld_charges_e": {"O98": -0.27, "H102": 0.07, "Si112": 0.38, "Cl118": -0.11, "N120": -0.2, "H124": 0.1}, "gap_eV": {"r²SCAN+rVV10": 5.5, "HSE06-D3(BJ)": 6.49}, "dipole_e_Å": 0.09}, {"state": "the surface after the step", "is": "a minimum", "lengths_Å": {"Si112–N120": 1.72, "H124–O98": 0.99, "N120–H124": 1.81}, "bonded_neighbours_Å": {"O98": "H124 0.99, Si74 1.61", "Si112": "O105 1.61, N120 1.72, Cl117 2.05, Si114 2.35", "N120": "H125 1.02, C119 1.47, Si112 1.72", "H124": "O98 0.99"}, "hirshfeld_charges_e": {"O98": -0.32, "Si112": 0.38, "N120": -0.21, "H124": 0.1}, "gap_eV": {"r²SCAN+rVV10": 5.38, "HSE06-D3(BJ)": 6.36}, "band_edges_from_the_vacuum_eV": {"r²SCAN+rVV10": {"highest_filled": -7.1, "lowest_empty": -1.72}, "HSE06-D3(BJ)": {"highest_filled": -7.82, "lowest_empty": -1.46}}, "dipole_e_Å": 0.06}, {"state": "the leaving gas", "is": "a molecule of HCl", "lengths_Å": {"H102–Cl118": 1.28}, "stiff_vibrations_per_cm": [2971], "bonded_neighbours_Å": {"H102": "Cl118 1.28", "Cl118": "H102 1.28"}, "bader_charges_e": {"H102": 0.29, "Cl118": -0.29}, "hirshfeld_charges_e": {"H102": 0.11, "Cl118": -0.11}, "homo_lumo_gap_eV": {"r²SCAN+rVV10": 7.8, "HSE06-D3(BJ)": 8.31}}]}, "structures": {"about": "Positions in Å of the reacting groups and the atoms that hold them, with the vacuum along +z. The slab is periodic in its plane, so two bonded atoms may be printed a cell apart. The minima and saddles are r²SCAN+rVV10's.", "the path's start": "Si74 1.18 10.55 12.41; O98 1.26 10.92 13.99; H102 1.44 11.81 14.34; O105 4.95 11.61 14.15; Si112 4.72 11.37 15.73; Si114 5.46 13.08 17.16; Cl117 6.24 9.95 16.22; Cl118 2.67 12.80 15.85; C119 2.95 9.57 17.05; N120 3.44 10.01 15.72; H121 3.79 9.24 17.65; H122 2.45 10.41 17.53; H123 2.24 8.75 16.92; H124 2.64 10.31 15.14; H125 3.88 9.22 15.22", "saddle 1": "Si74 1.22 10.55 12.36; O98 1.47 10.94 13.90; H102 1.03 11.62 14.52; O105 4.99 11.59 14.17; Si112 4.70 11.17 15.67; Si114 4.43 13.07 17.02; Cl117 6.20 10.02 16.44; Cl118 0.69 12.64 15.99; C119 2.65 9.51 16.73; N120 3.35 9.96 15.49; H121 3.39 9.13 17.45; H122 2.10 10.35 17.14; H123 1.96 8.71 16.47; H124 2.62 10.36 14.83; H125 3.78 9.16 14.99", "saddle 2": "Si74 1.18 10.59 12.39; O98 1.27 11.21 13.90; H102 -0.06 11.59 14.81; O105 4.99 11.54 14.16; Si112 4.50 11.13 15.64; Si114 3.93 13.08 16.81; Cl117 6.05 10.19 16.59; Cl118 -1.10 11.91 15.59; C119 2.51 9.47 16.62; N120 3.15 10.06 15.43; H121 3.15 8.75 17.12; H122 2.25 10.26 17.33; H123 1.58 8.97 16.32; H124 1.99 10.81 14.51; H125 3.43 9.32 14.78", "the path's end": "Si74 1.18 10.59 12.40; O98 1.26 11.16 13.93; H102 -0.05 11.68 14.83; O105 4.98 11.55 14.16; Si112 4.52 11.11 15.63; Si114 3.89 13.05 16.81; Cl117 6.10 10.24 16.59; Cl118 -1.10 11.96 15.59; C119 2.56 9.42 16.63; N120 3.20 10.02 15.44; H121 3.22 8.69 17.13; H122 2.30 10.20 17.34; H123 1.64 8.91 16.34; H124 1.98 10.77 14.52; H125 3.47 9.28 14.78"}, "notes_on_the_results": {"doubts": ["At saddle 2 none of the step's own bonds is clearly forming or breaking: each is either well beyond a bond's length or little changed by the unstable mode, in which H109 moves most. So it's either a very loose saddle or that of another motion on the way, such as a group's turning. Values that rest on it are this path's, and a better path may lie lower."]}, "run_times": ["search for the lowest product with the learned potential PET-MAD and D3(BJ), 2 runs (120 to 125 atoms): 562 to 771 s each on 16 vCPUs (AMD EPYC).", "first guesses at the step's saddles with the learned potential PET-MAD and D3(BJ), 2 runs (120 to 125 atoms): 309 to 599 s each on 16 vCPUs (AMD EPYC).", "relaxations with a learned potential, and not DFT, 3 runs (118 to 125 atoms): 23 to 43 s each on one shared H100.", "checks of the proposed structures with the learned potential PET-MAD and D3(BJ), 3 runs (120 to 125 atoms): 31 to 162 s each on 8 vCPUs (Intel Xeon).", "search for the step's paths with the learned potential PET-MAD and D3(BJ) (125 atoms): 7,552 s on 16 vCPUs (AMD EPYC).", "searches for saddles and their ends with a learned potential, and not DFT, 3 runs (125 atoms): 10 to 556 s each on one shared H100.", "single points of a molecule or a capped cluster in HSE06-D3(BJ), ωB97M-V, r²SCAN+rVV10, in a triple-zeta basis, in PySCF, 9 runs (2 to 22 atoms): 8 to 241 s each on 8 vCPUs (AMD EPYC, Intel Xeon).", "CCSD(T) of a molecule or a capped cluster in a triple-zeta basis, with MP2 in a quadruple-zeta one, in PySCF, 7 runs (15 to 22 atoms): 199 to 1,496 s each on 16 vCPUs (AMD EPYC, Intel Xeon).", "CCSD(T) of a molecule or a capped cluster in a triple-zeta basis, with MP2 in a quadruple-zeta one, in PySCF, 2 runs (2 to 7 atoms): 7 to 17 s each on 8 vCPUs (AMD EPYC, Intel Xeon)."]}